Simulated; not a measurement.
{"formula": "Li2Nb2SeS3", "space_group": "P3m1", "property": "relaxed structure and formation energy", "method": {"name": "r²SCAN", "program": "dft", "known_error": "On compounds other than oxides and halides in our tests, it missed measured formation enthalpies by 0.06 eV per atom and volumes by 1.6% on average. Its competing phases and elements may have used any of our builds. Put on one zero, their energies agreed within 0.13 meV per atom in nine of ten, but about one magnetic run in fifty ended in another state."}, "notes": ["A learned potential took the relaxation's first steps, and DFT finished it. No distortion of lower symmetry was looked for, except any that an order of spins or orbitals brings, so the crystal may be unstable against one.", "The hull is built from a list of measured and predicted phases of these elements, in the same method. Most of those were relaxed by a learned potential and then loosely by DFT, which in a few left the potential's cell as it was.", "In our tests the cohesive energies of 22 transition metals missed by 0.4 eV per atom on average, and a compound carries its elements' errors in proportion.", "A label such as Li1 counts that element's sites, in the structure's order.", "The formation energy is relative to bcc Li, bcc Nb, trigonal Se and orthorhombic S₈.", "Our list of phases has no other structure of this formula, so none was compared."], "structure": {"cell": {"a": 3.406, "c": 13.083}, "sites": [["Li", "1a", 0, 0, 0], ["Li", "1a", 0, 0, 0.4902], ["Nb", "1a", 0, 0, 0.2431], ["Nb", "1a", 0, 0, 0.7324], ["Se", "1b", "1/3", "2/3", 0.8625], ["S", "1b", "1/3", "2/3", 0.6137], ["S", "1c", "2/3", "1/3", 0.1235], ["S", "1c", "2/3", "1/3", 0.3623]], "relaxed_in": "r²SCAN", "before_relaxation": {"source": "a calculated one from the Open Quantum Materials Database", "space_group": "P3m1", "cell": {"a": 3.406, "c": 13.072}, "sites": [["Li", "1a", 0, 0, 0], ["Li", "1a", 0, 0, 0.4892], ["Nb", "1a", 0, 0, 0.2412], ["Nb", "1a", 0, 0, 0.7326], ["Se", "1b", "1/3", "2/3", 0.8637], ["S", "1b", "1/3", "2/3", 0.6133], ["S", "1c", "2/3", "1/3", 0.1211], ["S", "1c", "2/3", "1/3", 0.3609]]}}, "values": {"formation_energy_eV_per_atom": -1.432, "energy_above_hull_meV_per_atom": 7, "cohesive_energy_eV_per_atom": 4.86, "band_gap_eV": 0.78, "gap_is_direct": false, "least_direct_gap_eV": 1.29, "density_g_per_cm3": 4.73, "volume_Å3_per_atom": 16.43, "magnetic_order": "none", "dimensions_of_bonding": 3, "is_polar": true, "nearest_neighbours_Å": {"Nb–S": 2.51, "Li–S": 2.54, "Nb–Se": 2.6}, "neighbours": {"Li1": "3 S at 2.55 Å and 3 Se at 2.67 Å [LiS₃Se₃ octahedron, angles 79 to 98°]", "Li2": "6 S (3 at 2.54 and 3 at 2.58 Å) [LiS₆ octahedron, angles 83 to 97°]", "Nb1": "6 S at 2.51 Å, 2 Li at 3.18 and 3.23 Å and 6 Nb at 3.41 Å [NbS₆ trigonal prism]", "Nb2": "3 S at 2.51 Å, 3 Se at 2.60 Å, 1 Li at 3.17 Å and 6 Nb at 3.41 Å [NbS₃Se₃ trigonal prism]", "Se": "3 Nb at 2.60 Å and 3 Li at 2.67 Å", "S1, S2 and S3": "3 Nb at 2.51 Å and 3 Li at 2.54 to 2.58 Å"}, "shortest_distances_of_other_pairs_Å": {"Li–Li": 3.41}, "lowest_mixture_of_other_formulas": [{"formula": "LiNbS2", "space_group": "P6_3/mmc", "share_of_atoms": 0.75, "formation_energy_eV_per_atom": -1.504, "structure_is_from": "the Materials Project"}, {"formula": "LiNbSe2", "space_group": "P6_3/mmc", "share_of_atoms": 0.25, "formation_energy_eV_per_atom": -1.243, "structure_is_from": "the Materials Project"}], "energy_above_that_mixture_meV_per_atom": 7}, "notes_on_the_results": {"notes": ["Through its 3 Se and 3 S, Li1 shares faces with 2 Nb, edges with 6 Li, and corners with 12 Nb. Through its 6 S, Li2 shares faces with 2 Nb, edges with 6 Li, and corners with 12 Nb. Through its 6 S, Nb1 shares faces with 2 Li, edges with 6 Nb, and corners with 12 Li. Through its 3 Se and 3 S, Nb2 shares faces with 2 Li, edges with 6 Nb, and corners with 12 Li.", "No moments survive from a start with parallel spins.", "The band gap is indirect, from Γ to a point near k = (0.17, 0.17, 0). The least direct gap lies at H. Here k is in the reciprocal axes of the conventional cell.", "At its size, the gap in r²SCAN is typically 20 to 40% too narrow, by our tests, and can be under half the real one."]}, "run_times": {"relaxation_and_ground_state": ["The learned potential PET-MAD, first guess at the structure, which DFT may not use (8 atoms): 10 s on 4 vCPUs (Intel Xeon).", "r²SCAN single point, 3 runs (8 atoms): from 6 s (98 k-points, spin-polarised) to 11 s (363 k-points) on 4 vCPUs (AMD EPYC), summing to 27 s.", "r²SCAN relaxation (8 atoms, 225 k-points, 6 steps): 17 s on 4 vCPUs (AMD EPYC).", "r²SCAN single point with band energies, 2 runs (8 atoms, 225 k-points): 8 s (bands at 21 k-points) and 15 s (bands at 116 k-points) on 4 vCPUs (AMD EPYC).", "Together these used 5.1 vCPU-minutes."]}}